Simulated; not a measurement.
{"material": "GaN with Sc on 16.7% of the cation sites, as a (0001) film at +1% biaxial strain", "wanted": "its permittivity, stiffness and piezoelectric constants", "series": ["GaN with n Sc on cation sites, in a cell of 48 formula units, as a film at +1% strain: the number n changes", "GaN with 8 Sc on cation sites, in a cell of 48 formula units, as a film: the strain changes", "GaN with 8 X on cation sites, in a cell of 48 formula units, as a film at +1% strain: the element X changes"], "method": "Plane-wave PAW DFT in our DFT code, at 0 K, in a neutral periodic cell of 48 formula units, Ga40Sc8N48, with a smooth cutoff centred at 570 eV (510 in HSE06). Structures were searched with the learned potential PET-MAD, and relaxed on the forces of r²SCAN+rVV10. The cations are in one fixed quasi-random arrangement. The film is a bulk cell with no surfaces, whose plane is held at this strain from the same composition's stress-free wurtzite phase (positive is tensile). Its height is free. Values in r²SCAN, PBEsol and LDA are each relaxed again in that functional, on its own lattice. Gaps are between the last filled and the first empty level on four k-points that include Γ, after a search for lower electronic states, and HSE06's are on the r²SCAN+rVV10 structures. Optical permittivities and Born charges are by perturbation theory, on k-points that our DFT code refines. The ions' harmonic response, the stiffness and the Berry phases are by finite differences on a shifted 2×2×2 k-mesh.", "definitions": "Permittivities are relative and at fixed strain, stiffnesses are at fixed field, and piezoelectric constants are the proper ones. All are those of one domain, with no part from moving walls, hopping defects or a change of phase. Axis 3 is c, from a cation to the anion that it bonds along c, and the tensors are averaged about it. d33f = e33/C33 and e31f = e31 − e33·C13/C33 are a clamped film's, kt² = e33²/(e33² + ε₀·ε33·C33), and the sound speed is the longitudinal one at open circuit. Stiffnesses are the slopes of the stress in the strained state, and C13 is that of σ3. The effective polar frequency is that at which one vibration with all the Born charges' strength would give the ions' part of the permittivity. The shifts are means along axis 3, for a field or a strain along it, and linearity is tested only there. Coordinations are Hoppe's effective ones.", "known_errors": ["Mean errors of r²SCAN+rVV10 against measurements at room temperature, with marks that were set beforehand: undoped wurtzites' stiffness, 5% on 15 values (mark 10%); undoped wurtzites' piezoelectric constants, 17% on 6 values (mark 20%); undoped wurtzites' static permittivity, 8% on 5 values (mark 15%); d33 in wurtzite alloys other than AlScN, 57% on 4 values (mark 30%), which misses; their gain in d33, 37% on 6 changes with doping (mark 50%); wurtzites' optical permittivity, 12% on 11 values (mark 10%) and 37% on 5 changes with doping (mark 50%), which misses.", "For GaN alone, the sizes were off by these amounts: static permittivity +0 to +1% (2 values); stiffness −2 to +5% (5 values); optical permittivity +1% (1 value).", "Most alloys' measured values are films' or resonators', and laboratories differ by up to about half, so that error may not all be the method's. Strained films, GaN's piezoelectric constants and hosts other than AlN, GaN and ZnO weren't checked against measurements.", "Against denser k-meshes, in three alloys, the semilocal permittivities, stiffnesses and e33 moved by 0.2% at most, and the shears' e by under 2%.", "In 8 polar cells VASP, along our DFT code's patterns of shifts, differed on average by 12.6% in the ions' part of ε33, 1.2% in e33 and 0.3% in C33.", "In 12 nitride alloys, the standard deviation between two or three quasi-random arrangements was 0 to 8% in e33, 1 to 12% in d33f and 0 to 5% in ε33."], "phases": {"wurtzite": {"static_permittivity_33": {"r²SCAN+rVV10": 12.07, "r²SCAN": 12.14, "PBEsol": 12.78, "LDA": 12.35}, "static_permittivity_11": {"r²SCAN+rVV10": 10.37, "r²SCAN": 10.45, "PBEsol": 10.97, "LDA": 10.6}, "optical_permittivity_33": {"r²SCAN+rVV10": 5.77, "r²SCAN": 5.75, "PBEsol": 6.28, "LDA": 6.12}, "optical_permittivity_11": {"r²SCAN+rVV10": 5.65, "r²SCAN": 5.64, "PBEsol": 6.12, "LDA": 5.98}, "e33_C_per_m2": {"r²SCAN+rVV10": 1.44, "r²SCAN": 1.36, "PBEsol": 1.4, "LDA": 1.49}, "e31_C_per_m2": {"r²SCAN+rVV10": -0.43, "r²SCAN": -0.39, "PBEsol": -0.41, "LDA": -0.45}, "e15_C_per_m2": {"r²SCAN+rVV10": -0.23, "r²SCAN": -0.21, "PBEsol": -0.22, "LDA": -0.25}, "d33f_pm_per_V": {"r²SCAN+rVV10": 4.99, "r²SCAN": 4.72, "PBEsol": 5.1, "LDA": 5.14}, "e31f_C_per_m2": {"r²SCAN+rVV10": -0.98, "r²SCAN": -0.89, "PBEsol": -0.95, "LDA": -1.04}, "thickness_coupling_kt2_percent": {"r²SCAN+rVV10": 6.3, "r²SCAN": 5.6, "PBEsol": 5.9, "LDA": 6.5}, "C33_GPa": {"r²SCAN+rVV10": 288, "r²SCAN": 288, "PBEsol": 274, "LDA": 289}, "C11_GPa": {"r²SCAN+rVV10": 306, "r²SCAN": 303, "PBEsol": 289, "LDA": 307}, "C12_GPa": {"r²SCAN+rVV10": 129, "r²SCAN": 124, "PBEsol": 122, "LDA": 132}, "C13_GPa": {"r²SCAN+rVV10": 111, "r²SCAN": 108, "PBEsol": 106, "LDA": 115}, "C44_GPa": {"r²SCAN+rVV10": 88, "r²SCAN": 88, "PBEsol": 82, "LDA": 86}, "sound_speed_along_c_km_per_s": {"r²SCAN+rVV10": 7.45, "r²SCAN": 7.44, "PBEsol": 7.25, "LDA": 7.38}, "gap_eV": {"r²SCAN+rVV10": 2.56, "r²SCAN": 2.56, "PBEsol": 2.12, "LDA": 2.34, "HSE06": 3.4}, "lattice_constants_A": {"r²SCAN+rVV10": [3.267, 5.157], "r²SCAN": [3.274, 5.169], "PBEsol": [3.27, 5.163], "LDA": [3.24, 5.116]}, "what_explains_them_in_r²SCAN+rVV10": {"c_over_a": 1.578, "mean_u": 0.3839, "least_and_most_buckling_of_a_column_A": [0.45, 0.64], "volume_per_cation_site_A3": 23.84, "density_g_per_cm3": 5.545, "by_element": {"Ga": {"coordination": 4.0, "bond_A": 1.96, "bader_charge_e": 1.65, "born_charge_11_33_e": [2.68, 2.79], "shift_against_N_pm_per_MV_per_cm": 0.26, "shift_against_N_pm_per_percent_of_strain": 0.9}, "Sc": {"coordination": 4.0, "bond_A": 2.079, "bader_charge_e": 1.9, "born_charge_11_33_e": [2.99, 3.33], "shift_against_N_pm_per_MV_per_cm": 0.41, "shift_against_N_pm_per_percent_of_strain": 2.44}, "N": {"coordination": 3.9, "bond_A": 1.975, "bader_charge_e": -1.69, "born_charge_11_33_e": [-2.73, -2.88]}}, "mean_stress_in_the_plane_GPa": 3.6, "effective_polar_frequency_11_33_per_cm": [535, 488], "ions'_part_of_the_permittivity_33": {"linear": 6.31, "between fields of ±1 MV/cm": 6.31}, "with_the_ions_clamped": {"e33_C_per_m2": -0.84, "C33_GPa": 394}, "ions'_part_of_e33_C_per_m2": {"linear": 2.28, "between strains of ±0.5%": 2.28}}}}, "changes": {"from": "GaN with Sc on 16.7% of the cation sites, as a (0001) film at 0% biaxial strain", "the wurtzite phase's static permittivity along c": {"r²SCAN+rVV10": 0.37, "r²SCAN": 0.36, "PBEsol": 0.41, "LDA": 0.41, "methods_agree_on_the_sign": "yes"}, "the wurtzite phase's e33, in C/m²": {"r²SCAN+rVV10": 0.23, "r²SCAN": 0.23, "PBEsol": 0.24, "LDA": 0.25, "methods_agree_on_the_sign": "yes"}, "the wurtzite phase's d33 with its plane clamped, in pm/V": {"r²SCAN+rVV10": 1.1, "r²SCAN": 1.05, "PBEsol": 1.16, "LDA": 1.16, "methods_agree_on_the_sign": "yes"}, "the wurtzite phase's thickness coupling kt², in %": {"r²SCAN+rVV10": 2.0, "r²SCAN": 1.8, "PBEsol": 1.9, "LDA": 2.0, "methods_agree_on_the_sign": "yes"}, "the wurtzite phase's C33, in GPa": {"r²SCAN+rVV10": -22, "r²SCAN": -21, "PBEsol": -20, "LDA": -23, "methods_agree_on_the_sign": "yes"}}, "r²SCAN+rVV10_structure_of_the_wurtzite_phase": {"cell_A": [[9.802, 0.0, 0.0], [0.0, 11.318, 0.0], [0.0, 0.0, 10.313]], "fractional_positions": {"Ga": "0.0015 0.0005 0.0007; 0.1651 0.2484 0.9999; 0.9994 0.1641 0.2510; 0.1626 0.4118 0.2501; 0.9961 0.0001 0.5012; 0.1618 0.2496 0.5013; 0.9987 0.1670 0.7506; 0.1640 0.4135 0.7514; 0.0043 0.5020 0.9993; 0.1619 0.7531 0.0009; 0.0020 0.6703 0.2514; 0.1610 0.9200 0.2498; 0.9966 0.4991 0.5030; 0.1602 0.7533 0.5010; 0.9981 0.6671 0.7497; 0.1624 0.9199 0.7519; 0.3303 0.9999 0.0028; 0.4994 0.2509 0.0023; 0.3311 0.1702 0.2491; 0.5027 0.4084 0.2527; 0.5034 0.2459 0.4996; 0.3316 0.1629 0.7519; 0.3317 0.4947 0.0075; 0.4985 0.7516 0.9992; 0.5027 0.9218 0.2516; 0.5057 0.7520 0.5027; 0.4992 0.9183 0.7497; 0.8343 0.2501 0.9993; 0.6683 0.1628 0.2523; 0.6716 0.9987 0.5030; 0.8337 0.2499 0.5023; 0.6687 0.1664 0.7492; 0.8370 0.4178 0.7533; 0.6643 0.4991 0.9990; 0.8396 0.7498 0.0000; 0.8364 0.9186 0.2518; 0.6731 0.5003 0.5043; 0.8343 0.7497 0.5022; 0.6724 0.6701 0.7522; 0.8381 0.9154 0.7498", "Sc": "0.3322 0.0009 0.4930; 0.5013 0.4122 0.7450; 0.3301 0.6708 0.2404; 0.3301 0.4977 0.4880; 0.3303 0.6687 0.7493; 0.6677 0.0002 0.9934; 0.8360 0.4144 0.2447; 0.6680 0.6698 0.2453", "N": "0.9991 0.0024 0.1900; 0.1629 0.2478 0.1892; 0.9977 0.1649 0.4415; 0.1512 0.4105 0.4383; 0.9988 0.0030 0.6907; 0.1654 0.2477 0.6920; 0.9994 0.1662 0.9400; 0.1668 0.4143 0.9419; 0.0106 0.5074 0.1873; 0.1562 0.7596 0.1883; 0.9986 0.6646 0.4418; 0.1540 0.9150 0.4381; 0.0011 0.5001 0.6934; 0.1552 0.7573 0.6903; 0.0017 0.6656 0.9387; 0.1659 0.9184 0.9420; 0.3316 0.0026 0.1962; 0.5017 0.2445 0.1920; 0.3314 0.1784 0.4376; 0.5136 0.4110 0.4449; 0.3304 0.9981 0.6945; 0.4994 0.2359 0.6879; 0.3329 0.1664 0.9429; 0.4970 0.4166 0.9467; 0.3336 0.4871 0.2010; 0.5003 0.7631 0.1863; 0.3327 0.6784 0.4459; 0.5117 0.9148 0.4409; 0.3244 0.4955 0.6884; 0.5100 0.7544 0.6922; 0.3303 0.6634 0.9564; 0.4891 0.9138 0.9384; 0.6692 0.9997 0.1947; 0.8336 0.2391 0.1882; 0.6699 0.1638 0.4427; 0.8339 0.4154 0.4465; 0.6702 0.9993 0.6961; 0.8338 0.2516 0.6924; 0.6664 0.1773 0.9376; 0.8358 0.4182 0.9456; 0.6577 0.4952 0.1869; 0.8438 0.7561 0.1885; 0.6689 0.6653 0.4471; 0.8341 0.9152 0.4424; 0.6773 0.5055 0.6942; 0.8358 0.7513 0.6915; 0.6682 0.6680 0.9447; 0.8445 0.9120 0.9380"}}, "run_times": ["one phase's search with PET-MAD, and its r²SCAN+rVV10 relaxations in our DFT code (96 atoms): 117 s on 4 vCPUs (AMD EPYC).", "one phase's search with PET-MAD, and its r²SCAN+rVV10 relaxations in our DFT code (96 atoms): 120 s on 8 vCPUs (AMD EPYC).", "one phase's r²SCAN+rVV10 relaxations in our DFT code as a clamped film, with starts and steps from PET-MAD (96 atoms): 118 s on 8 vCPUs (AMD EPYC).", "r²SCAN+rVV10 relaxations and responses to fields and strains, for 1 phase, in our DFT code (96 atoms): 122 s on one H200.", "the phases relaxed again in r²SCAN, in our DFT code, with steps from PET-MAD (96 atoms): 119 s on 8 vCPUs (AMD EPYC).", "r²SCAN relaxations and responses to fields and strains, for 1 phase, in our DFT code (96 atoms): 79 s on one H200.", "the phases relaxed again in PBEsol, in our DFT code, with steps from PET-MAD (96 atoms): 78 s on 8 vCPUs (AMD EPYC).", "PBEsol relaxations and responses to fields and strains, for 1 phase, in our DFT code (96 atoms): 65 s on one H200.", "the phases relaxed again in LDA, in our DFT code, with steps from PET-MAD (96 atoms): 58 s on 8 vCPUs (AMD EPYC).", "LDA relaxations and responses to fields and strains, for 1 phase, in our DFT code (96 atoms): 58 s on one H200.", "HSE06 single points in our DFT code, with a search for lower electronic states (96 atoms): 17 s on one H200."]}